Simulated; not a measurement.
{"material": "A free film of polar orthorhombic (Pca2₁) ZrO2 with (011) faces, 8 layers of cations thick, at its crystal's own lattice, with 3 × (O replaced by 2 F) on each face of the cell", "series": ["A free film of polar orthorhombic (Pca2₁) ZrO2 with (011) faces, 8 layers of cations thick, at its crystal's own lattice, with both faces ended alike. What changes is the ending.", "A free film of a compound in the phase polar orthorhombic (Pca2₁) with (011) faces, 8 layers of cations thick, at its crystal's own lattice, with 3 × (O replaced by 2 F) on each face of the cell. What changes is the compound.", "A free film of ZrO2 with faces that come from the fluorite cube's {110}, 8 layers of cations thick, at its crystal's own lattice, with 3 × (O replaced by 2 F) on each face of the cell. What changes is the phase and its face.", "A free film of polar orthorhombic (Pca2₁) ZrO2 with (011) faces, 8 layers of cations thick, at its crystal's own lattice, with n × (O replaced by 2 F) on each face of the cell. What changes is the number n."], "method": "Plane-wave PAW DFT in VASP 6.6.1, with static nuclei and a 600 eV cutoff, on a neutral periodic film of Zr16O26F12 with 14 Å of vacuum and a dipole correction. It was cut from the crystal's r²SCAN+rVV10 structure (indexed on a cell of 5.273, 5.062 and 5.085 Å at 90.0°, 90.0° and 90.0°), with a face of 5.273 × 7.175 Å at 90.0°. Energies are on a 2×1 k-mesh that is shifted off Γ. Levels are on a 2×2 one with Γ, which can miss a band's edge, and so are HSE06's energies, as differences from r²SCAN+rVV10's. One-shot HSE06 is HSE06's energy and levels on r²SCAN+rVV10's orbitals, without self-consistency. There is no vibrational energy, substrate or electrode. The learned potential PET-MAD, with an electrostatic term of ours, relaxed 1815 arrangements of a face on 2 cuts of the crystal, with the inside held, and then 77 whole films. It also relaxed 8 starts made from the forms that like films take at another thickness or strain, in a smaller cell or in a like compound. With steps from PET-MAD, r²SCAN+rVV10 relaxed 13 structures, and this is the lowest that keeps the phase. The others ended +0.03, +0.22, +0.29, +0.29, -0.52, +0.80, +0.81, +0.82, +0.87, +0.87, +0.90 and +1.01 eV from it. No larger cell was searched, and no other phase unless this film or a like one fell into it. Every atom was free, with no symmetry. The other functionals' values are single points on that structure and on its crystal's. By our own marks, a film keeps its phase if at most a twentieth of its middle layers' bonds break, as few are new, and as vectors they lie within 0.35 Å of the crystal's on average. A bond that moves by over 1.2 Å counts as broken.", "known_errors": ["We have no measured energy for this sort of ending.", "The crystals' ionisation energies in HSE06, one-shot or self-consistent, against 9 from photoemission on oxides and GaN: 7% off on average (our mark is 10%), and 3 are too large in size; the changes between them are 71% off (mark 50%), and 24 of 27 go the right way. This missed our marks.", "A search with twice the effort, from another seed, found a lower form, by over 0.02 J/m², in 3 of 34 films with an ending or moved ions that keep their phase. The largest gain was 0.09 J/m², or 8% of their mean surface energy.", "The records give the forms so found, but a film with no such start may have missed as much.", "In PBEsol, Quantum ESPRESSO's energies for each area differ from VASP's by 1.1% on average, in 82 of our bare films.", "On average over the 319 of our bare ZrO2 films that had both, one-shot HSE06 differs from self-consistent HSE06 by 0.2% in the energy for each area, +0.05 eV (+0.6%) in the ionisation energy and +0.12 eV (+2.4%) in the gap."], "doubts": ["Some of these results are doubtful; see the notes after them."], "thickness_at_the_crystal's_density_nm": 1.43, "r²SCAN+rVV10_phase": "Of the 73 bonds that its middle has as cut, it has broken 1, and it has made 2 new. As vectors they lie 0.34 Å from the crystal's. The coordination there is 6.3. So it keeps its phase. It is only metastable, as another film that was found lies 0.52 eV a cell (32 meV per cation) lower in r²SCAN+rVV10, at the same lattice. Of the 73 bonds that that one's middle has as cut, it has broken 0, and it has made 9 new. As vectors they lie 0.49 Å from the crystal's. The coordination there is 6.6. So it has left its phase, as it was cut. Of the compound's crystals that we calculated, each turned and strained to fit, the nearest to its middle is tetragonal (P4₂/nmc), with the atoms a root-mean-square 0.08 Å off, and the next is cubic P-43m (the rhombohedral R3m phase before any strain), at 0.21 Å.", "energies": {"about": "The film's energy over that of its crystal and the gases, for the area of its two faces, so it's their mean. The cell takes up 12 HF and gives off 6 H2O, as free molecules at 0 K.", "excess_energy_J_per_m2": {"r²SCAN+rVV10": -0.827, "r²SCAN": -1.01, "PBEsol": -0.809, "LDA": -0.9, "one-shot HSE06": -0.916}, "the_compound's_usual_phase": "monoclinic (P2₁/c)", "the_film's_energy_over_that_phase's_crystal_and_the_gases_meV_per_cation": {"r²SCAN+rVV10": -209.5, "r²SCAN": -248.3, "PBEsol": -186.5, "LDA": -225.4, "one-shot HSE06": -208.0}, "its_own_crystal's_part_of_that_meV_per_cation": {"r²SCAN+rVV10": 34.8, "r²SCAN": 50.0, "PBEsol": 52.3, "LDA": 40.1, "one-shot HSE06": 62.4}, "coverage": "7.93 × (O replaced by 2 F) per nm²", "energy_of_the_change_from_the_bare_film_eV": {"for": "each (O replaced by 2 F)", "r²SCAN+rVV10": -2.176, "r²SCAN": -2.126, "PBEsol": -1.875, "LDA": -2.126, "one-shot HSE06": -1.955, "methods_agree_on_the_sign": "yes"}}, "r²SCAN+rVV10_stress": {"about": "The film's stress beyond its crystal's, as the mean of its two faces. It's positive where a face would shrink, and x is along the cell's first axis.", "excess_stress_N_per_m": {"xx": -0.57, "yy": -0.95, "xy": 0.93}}, "r²SCAN+rVV10_polarisation": {"the_crystal's_bound_charge_by_formal_charges": "0.91 e on each face of the cell (39 μC/cm²), positive on the bottom", "cations'_mean_shift_against_the_anions_along_x_y_and_the_normal_A": {"in_the_crystal": [0.0, 0.205, -0.204], "in_the_film's_middle": [-0.007, 0.125, -0.049]}, "about_that_shift": "The film's is the crystal's, plus the mean change in each middle cation's offset from the centre of the 8 anions that are its nearest in the unstrained crystal.", "that_shift_in_the_middle_along_the_crystal's_as_percent_of_it": 43}, "levels_eV": {"the_top's_vacuum_over_the_bottom's": {"r²SCAN+rVV10": -0.39, "r²SCAN": -0.39, "PBEsol": -0.36, "LDA": -0.36}, "about_the_edges": "Against the vacuum beside each face. The film's own edges are its last filled and first empty levels, wherever in the film they lie. The crystal's edges are those of the bulk, placed by the mean potential at the middle layers' cations, so they leave out surface states and confinement.", "the_film's_own_edges": {"r²SCAN+rVV10": {"top": {"ionisation_energy": 8.81, "electron_affinity": 4.44}, "bottom": {"ionisation_energy": 9.2, "electron_affinity": 4.83}, "gap": 4.37}, "one-shot HSE06": {"top": {"ionisation_energy": 9.56, "electron_affinity": 3.93}, "bottom": {"ionisation_energy": 9.95, "electron_affinity": 4.33}, "gap": 5.63}}, "the_crystal's_edges": {"r²SCAN+rVV10": {"top": {"ionisation_energy": 8.79, "electron_affinity": 4.4}, "bottom": {"ionisation_energy": 9.18, "electron_affinity": 4.8}, "gap": 4.38}, "one-shot HSE06": {"top": {"ionisation_energy": 9.54, "electron_affinity": 3.93}, "bottom": {"ionisation_energy": 9.93, "electron_affinity": 4.32}, "gap": 5.61}}, "change_in_the_crystal's_ionisation_energy_from_the_bare_film_as_the_faces'_mean": {"r²SCAN+rVV10": 2.79, "one-shot HSE06": 2.79, "methods_agree_on_the_sign": "yes"}}, "r²SCAN+rVV10_structure": {"about": "Coordinations are Hoppe's effective ones, with their weighted bond lengths. An anion's charge is Bader's, with its hydrogens'. A face's anions are those down to 1.2 Å under its outer layer of cations.", "space_group_within_0.05_A": "P1", "its_cut_leaves_two_like_faces": false, "the_crystal": {"coordination": 6.8, "bond_A": 2.148, "bader_charge_e": 2.68, "anions": ["4 O on 3 cations at 2.12 Å, -1.33 e", "4 O on 4 cations at 2.19 Å, -1.35 e"]}, "layers_of_cations_from_the_top": {"coordination": [6.3, 7.2, 6.0, 6.1, 6.6, 6.5, 6.3, 6.7], "bond_A": [2.073, 2.173, 2.118, 2.125, 2.136, 2.132, 2.108, 2.1], "bader_charge_e": [2.79, 2.73, 2.68, 2.68, 2.69, 2.67, 2.7, 2.78]}, "each_face's_anions_and_any_foreign_ones_inside": {"top": ["1 F on 1 cation at 1.90 Å, -0.68 e", "4 F on 2 cations at 2.14 Å, -0.75 e", "1 F on 3 cations at 2.30 Å, -0.78 e", "2 O on 3 cations at 2.10 Å, -1.30 e"], "bottom": ["1 F on 1 cation at 1.89 Å, -0.66 e", "4 F on 2 cations at 2.12 Å, -0.75 e", "3 O on 3 cations at 2.11 Å, -1.31 e"], "inside": ["1 F on 2 cations at 2.20 Å, -0.81 e"]}, "cell_A": [[5.273, 0.0, 0.0], [0.0, 7.175, 0.0], [0.0, 0.0, 32.2]], "fractional_positions": {"F": "0.6055 0.7250 0.7831; 0.8230 0.9614 0.7233; 0.2790 0.9226 0.7158; 0.8600 0.5454 0.7156; 0.3461 0.5175 0.7092; 0.2650 0.2146 0.6703; 0.8824 0.4319 0.3851; 0.7265 0.0432 0.2804; 0.2512 0.9629 0.2788; 0.2065 0.4872 0.2707; 0.7219 0.4256 0.2616; 0.3778 0.2140 0.2169", "Zr": "0.5622 0.7426 0.7246; 0.9897 0.9679 0.6619; 0.0504 0.4616 0.6609; 0.5596 0.2301 0.6109; 0.4900 0.7382 0.6067; 0.9815 0.5002 0.5518; 0.0374 0.0005 0.5505; 0.4918 0.2577 0.4982; 0.5467 0.7505 0.4900; 0.0540 0.5237 0.4418; 0.9717 0.0001 0.4334; 0.4745 0.2350 0.3881; 0.4715 0.7561 0.3781; 0.9774 0.9458 0.3262; 0.9169 0.4794 0.3162; 0.4107 0.2353 0.2752", "O": "0.6715 0.7842 0.6635; 0.7958 0.2295 0.6602; 0.1673 0.7286 0.6501; 0.3164 0.4550 0.6113; 0.8086 0.4995 0.6102; 0.3049 0.0121 0.6067; 0.8041 0.9730 0.6032; 0.1783 0.7356 0.5601; 0.7118 0.2439 0.5516; 0.6675 0.7006 0.5495; 0.1948 0.2598 0.5444; 0.3717 0.9881 0.5073; 0.8670 0.9465 0.4941; 0.3082 0.5150 0.4927; 0.8099 0.4850 0.4916; 0.1843 0.2359 0.4429; 0.6705 0.1951 0.4420; 0.2421 0.7815 0.4406; 0.7471 0.7330 0.4309; 0.3722 0.4989 0.3992; 0.2454 0.0008 0.3781; 0.7477 0.0067 0.3773; 0.1612 0.6991 0.3388; 0.5948 0.3178 0.3308; 0.6974 0.7219 0.3279; 0.1103 0.2321 0.3211"}}, "notes_on_the_results": {"doubts": ["By formal charges, the crystal's polarisation and any moved ions leave over 11 μC/cm² on each face. So its energy and stress include those of the field and the changed polarisation throughout it, and aren't its faces' own.", "Any faces with which it leaves its phase are passed over, so its faces needn't be those that it has at other thicknesses.", "It may be partway to the tetragonal (P4₂/nmc) phase, whose crystal, turned and evenly strained, fits its middle better than its own does: the atoms are a root-mean-square 0.32 Å off, against 0.35.", "It lies on another cut of the crystal than the one that breaks the fewest bonds, on which it ended higher or left its phase. Its cut leaves part of a rumpled layer on each face, so each of its layers here joins parts of two. Like films may lie on either cut, and a difference between them can be mainly due to that.", "The bare film that its change counts from lies on another cut of the crystal, so that change includes rearranging the film from one cut to the other.", "The bare film that its change counts from is only metastable, 0.37 J/m² over one that has left the phase, in r²SCAN+rVV10.", "No barrier towards the lower film was calculated, so this one may only rest on a shoulder on the way there."]}, "run_times": ["a crystal's r²SCAN+rVV10 relaxation in VASP, with steps from PET-MAD, 10 runs (12 to 24 atoms): 274 to 1,537 s each on 16 vCPUs (AMD EPYC, Intel Xeon).", "a search of the faces with the learned potential PET-MAD, 6 runs (48 to 54 atoms): 326 to 657 s each on 16 vCPUs (AMD EPYC, Intel Xeon).", "a film's r²SCAN+rVV10 relaxation in VASP, with steps from PET-MAD, 19 runs (48 to 54 atoms): 332 to 2,291 s each on 16 vCPUs (AMD EPYC, Intel Xeon).", "relaxations with the learned potential PET-MAD, 4 runs (48 to 54 atoms): 38 to 95 s each on 8 vCPUs (AMD EPYC, Intel Xeon).", "a film's single points in VASP, in r²SCAN+rVV10, r²SCAN, PBEsol and the LDA, with Bader's charges by critic2, 2 runs (48 to 54 atoms): 622 to 692 s each on 16 vCPUs (Intel Xeon).", "a film's one-shot HSE06 single point in VASP, after one in r²SCAN+rVV10, 2 runs (48 to 54 atoms): 748 to 892 s each on 16 vCPUs (AMD EPYC).", "a crystal's single points in VASP, in r²SCAN+rVV10, r²SCAN, PBEsol and the LDA, with Bader's charges by critic2 (12 atoms): 174 s on 8 vCPUs (AMD EPYC).", "a crystal's one-shot HSE06 single point in VASP, after one in r²SCAN+rVV10, 3 runs (12 atoms): 171 to 197 s each on 8 vCPUs (AMD EPYC).", "a crystal's single points in VASP, in r²SCAN+rVV10, r²SCAN, PBEsol and the LDA, with Bader's charges by critic2, 2 runs (12 atoms): 179 to 240 s each on 16 vCPUs (AMD EPYC).", "a film's HSE06 single point in VASP, after one in r²SCAN+rVV10 (48 atoms): 6,086 s on 32 vCPUs (AMD EPYC).", "a crystal's HSE06 single point in VASP, after one in r²SCAN+rVV10 (12 atoms): 850 s on 32 vCPUs (AMD EPYC).", "a crystal's r²SCAN+rVV10 relaxation in VASP, with steps from PET-MAD, 2 runs (12 atoms): 330 to 446 s each on 8 vCPUs (Intel Xeon).", "a molecule's r²SCAN+rVV10 relaxation in VASP, and its single points in the other functionals, 2 runs (2 to 3 atoms): 457 to 496 s each on 16 vCPUs (AMD EPYC)."]}